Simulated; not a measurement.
{"formula": "ErBiW2O9", "space_group": "Pnma", "property": "the gap and the moments in a hybrid functional", "method": {"name": "a hybrid functional, starting from the crystal as relaxed in r²SCAN", "program": "dft", "settings": {"hybrid": "r2SCAN0"}, "run_in": "r²SCAN0", "as_run": ["The DFT code calculated the crystal as relaxed in r²SCAN, with no atom moved, in r²SCAN0, which has 25% exact exchange at every range, with the rest of exchange and correlation from r²SCAN."], "in_general": "Bands and any moments are made self-consistent in the hybrid from the ground state's magnetic order, with atoms held and without spin–orbit coupling. The less a crystal screens, the more exact exchange it needs. In our tests against 125 nonmagnetic solids' measured gaps, HSE06 was mostly nearer where PBE0 gave under 5 eV, which averaged 0.5 too wide. PBE0 was nearer above. Beyond 6.5 eV both fell short. The DFT code gives the levels and the moments, and our own scripts find the band edges among them.", "caveats": ["The 4f electrons of Er are held in the core, so these bands lack their levels, some of which may really lie inside a gap.", "Spin–orbit coupling, which is left out, may narrow this gap. In our tests on 266 insulators with bismuth, pooled over methods from PBE and r²SCAN to hybrids and G₀W₀, it took 0.45 eV off the gap in the median, and up to 1.7.", "Our PAW files hold the 4f electrons of Er in the core, as those of a trivalent ion, so its 4f moments and levels are left out unless a method treats that shell by name."]}, "notes": ["The DFT code calculated the crystal as relaxed in r²SCAN, with no atom moved, in r²SCAN0, which has 25% exact exchange at every range, with the rest of exchange and correlation from r²SCAN.", "The 4f electrons of Er are held in the core, so these bands lack their levels, some of which may really lie inside a gap."], "structure": {"cell": {"a": 31.866, "b": 5.627, "c": 3.935}, "sites": [["Er", "4c", 0.1678, 0.25, 0.2371], ["Bi", "4c", 0.0277, 0.25, 0.7872], ["W", "4c", 0.2937, 0.25, 0.2957], ["W", "4c", 0.4199, 0.25, 0.7906], ["O", "4c", 0.2387, 0.25, 0.229], ["O", "4c", 0.2975, 0.25, 0.7482], ["O", "4c", 0.426, 0.25, 0.2453], ["O", "8d", 0.0292, 0.5213, 0.2383], ["O", "8d", 0.1141, 0.5012, 0.2366], ["O", "8d", 0.1788, 0.0283, 0.7326]], "relaxed_in": "r²SCAN", "starting_structure": "a calculated one from the Materials Project"}, "values": {"band_gap_by_r²SCAN0_in_eV": 5.18}, "notes_on_the_results": {"notes": ["Band gap (r²SCAN0): 5.18 eV, indirect, from a point near k = (0, 0.33, 0) to Γ. The least direct gap is 5.35 eV, at a point near k = (0, 0.23, 0). Spin–orbit coupling, which is left out, may narrow this gap. In our tests on 266 insulators with bismuth, pooled over methods from PBE and r²SCAN to hybrids and G₀W₀, it took 0.45 eV off the gap in the median, and up to 1.7. r²SCAN's own gap is 3.27 eV, from a point near k = (0, 0.4, 0.5) to Γ, and its least direct gap is 3.50 eV. Here k is in the reciprocal axes of the conventional cell."]}, "run_times": {"this_calculation": ["r²SCAN0 single point with band energies (52 atoms, 18 k-points, bands at 10 k-points): 11 min on 32 vCPUs (AMD EPYC)."]}}